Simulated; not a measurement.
{"formula": "NaSr3IrO6", "space_group": "R-3c", "property": "refractive index and optical absorption", "method": {"name": "r²SCAN by independent particles, moved to HSE06's gap, without excitons, local fields, phonons or spin–orbit coupling", "program": "dft", "known_error": "We have no test on magnets, and in our tests on 54 other crystals with direct gaps over 1.2 eV, it missed the refractive index measured below the gap by 3% on average."}, "notes": ["Spin–orbit coupling, which is left out, may change the gap and this spectrum.", "The onsets share the error of HSE06's gap. In our one test on a magnet of a 4d or 5d metal HSE06's gap was about 2 eV wider than the measured one, and in 44 magnetic insulators of 3d metals it missed by 0.7 eV on average.", "The remaining notes are on the crystal's structure and ground state.", "The magnetic orders were compared without spin–orbit coupling, which is strong on Ir, and can change which is lowest.", "r²SCAN can choose the wrong magnetic order, or give one to a crystal that really has none."], "caution": "Some of these results are doubtful; see the notes after them.", "values": {"refractive_index_at_long_wavelengths": 2.42, "electronic_permittivity": 5.84, "refractive_index_at_589_nm": 1.47, "refractive_index_at_589_nm_by_polarisation": {"across c": 1.63, "along c": 1.35}, "birefringence_at_long_wavelengths": 0.184, "birefringence_at_589_nm": 1.056, "abbe_number": null, "onset_of_direct_absorption_at_1_per_μm_eV": 1.41, "onset_above_band_gap_eV": 0.05, "onset_of_direct_absorption_at_10_per_μm_eV": 1.44, "direct_absorption_at_589_nm_per_μm": 5.6, "efficiency_of_an_ideal_solar_cell_0.5_μm_thick_by_direct_absorption_percent": 30.1}, "structure": {"cell": {"a": 9.638, "c": 11.53}, "sites": [["Na", "6a", 0, 0, 0.25], ["Sr", "18e", 0.3581, 0, 0.25], ["Ir", "6b", 0, 0, 0], ["O", "36f", 0.0228, 0.1783, 0.3998]], "relaxed_in": "r²SCAN", "starting_structure": "a measured one from the Crystallography Open Database"}, "ground_state": {"method": "r²SCAN", "program": "dft", "energy_above_hull_meV_per_atom": 0, "magnetic_order": "antiferromagnetic", "kind_of_order_is_decided_in_this_method": false}, "notes_on_the_results": {"notes": ["Every transition is moved up by 1.18 eV, which makes the least direct gap 1.41 eV, as in HSE06. The band gap in HSE06 is 1.36 eV, and without phonons nothing is absorbed between the two.", "The transition across r²SCAN's least direct gap is weak: its Kane energy 2|p|²/m is 0.03 eV, as a mean over polarisations (0.04 across c and 0.01 along c). That is summed over the 2 transitions within about 0.03 eV of the lowest. The first transition at that point whose mean Kane energy is 1 eV or more lies 2.81 eV higher. But absorption is strong just above that gap, so the transition across the least direct gap doesn't describe the edge.", "Some polarisation reaches 1 per μm at 1.41 eV, and at 1.50 eV all of them do, a spread of 0.09 eV.", "Up to 8 eV, the mean ε₂, smoothed, has 5 peaks, of which the lowest in energy and the most prominent are 9.6 at 1.7 eV, 2.9 at 4.2 eV, 1.4 at 5.3 eV and 4.8 at 7.2 eV.", "Light of 589 nm lies above the direct gap, so the index there is the real part of a complex one, which we haven't tested and which can change fast with the wavelength. The mean index rises by 0.5910 from 656 to 486 nm, for an Abbe number of 0.8, which doesn't count, since the crystal absorbs at or near those wavelengths.", "The mean indices, the absorption, its onsets and the efficiency are from n and k averaged over the three principal polarisations, whose permittivities are the eigenvalues of the complex tensor. The electronic permittivity is the mean of those eigenvalues in the static limit, and so needn't be the mean index squared. At 589 nm the three polarisations have indices of 1.04, 1.29 and 2.09, and coefficients 4πk/λ of 2.4, 12 and 2.4 per μm. The calculated state has less symmetry than the space group, so the principal polarisations aren't those that the space group singles out, and this spectrum is that of one domain. A figure across c is from ε averaged over that plane. The onsets that are given for single polarisations are for linear ones, which needn't be these. Where the polarisations differ much, a real film or powder can be far from their mean, depending on its grains' size and orientation.", "Sunlight (AM1.5G) offers 34.3 mA/cm² above the band gap of 1.36 eV, of which a film 500 nm thick on a mirror, with no reflection at its front, absorbs 30.8. With only the radiative loss of a perfect absorber with that gap, a film's efficiency would be 30.1%. That is as uncertain as the absorption near the edge.", "The shift exceeds the gap that it corrects, so the strength of the absorption near the edge is uncertain. Where that absorption is strong, the index is uncertain too, even at long wavelengths. In a magnet one shift for all transitions is crude, and those within an ion's own shell, which colour many such crystals, are missing. Its magnetic order, with its orbitals, has less symmetry than the given structure, and so adds to any difference between polarisations. Domains, or warmth, would average that part out. If p, d or f levels of Ir form a band edge, spin–orbit coupling mixes them, which can brighten a weak or forbidden transition, though not one that parity forbids, and can shrink the spread between polarisations.", "The order of its spins splits polarisations that the given structure makes alike, so the spread of the onsets is unsure, and the birefringence may owe something to that order.", "HSE06 can hold up moments and open a false gap in a compound of a 4d or 5d metal that is really a metal, as many ruthenates and molybdates are.", "The remaining notes are on the crystal's structure and ground state.", "In its magnetic order, a distortion strains the crystal by up to 1.0% and shifts atoms by up to 0.05 Å, which is averaged out in the structure that is given.", "The ground state's band edges weren't searched for again with spin–orbit coupling, so its gap with that may be too wide.", "Without a U, the gap in r²SCAN of a compound with moments on an open d shell can be several times too narrow.", "By the formula's charges, its Ir has four 5d electrons, and in an octahedron spin–orbit coupling usually leaves such an ion with no moment (J = 0). So the real crystal may well have no moments on Ir, and no order of them. In our tests K₂OsBr₆ and Ba₂YIrO₆ kept their moments even with the coupling, though both are really non-magnetic (Warzanowski et al., doi:10.1103/PhysRevB.108.125120, 2023; and Hammerath et al., arXiv:1707.06027, 2017)."]}, "run_times": {"this_property": ["HSE06 single point with band energies (88 atoms, 4 k-points, bands at 3 k-points, spin-polarised): 3.2 min on 32 vCPUs (AMD EPYC).", "r²SCAN single point with independent-particle optics (88 atoms, 32 k-points, 422 empty bands, spin-polarised): 2.0 h on 32 vCPUs (AMD EPYC).", "r²SCAN single point with independent-particle optics (88 atoms, 32 k-points, 1 k-point for the optics, 260 empty bands, spin-polarised): 5.2 min on 16 vCPUs (AMD EPYC).", "Together these used 67 vCPU-hours."]}}